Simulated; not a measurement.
{"formula": "Ta5Sb", "space_group": "Cmmm", "property": "plasma frequency and Fermi velocity", "method": {"name": "r²SCAN", "program": "The DFT code and BoltzTraP2 26.3.1", "known_error": "In our tests on 28 metals, its plasma frequencies missed the measured ones by 13% in the median and were mostly too high, most of all in the magnets Fe and FeSn, at 1.7 and 2.6 times the measured."}, "notes": ["BoltzTraP2 interpolated the bands from 2106 irreducible k-points. The sums over the Fermi surface are at 300 K, without spin–orbit coupling. The plasma frequency is Drude's, unscreened. All electrons are taken to have one mean free path λ, which isn't calculated. Correlations that make electrons heavier are left out."], "structure": {"cell": {"a": 4.585, "b": 13.615, "c": 3.537}, "sites": [["Ta", "2a", 0, 0, 0], ["Ta", "4i", 0, 0.3288, 0], ["Ta", "4j", 0, 0.1626, 0.5], ["Sb", "2c", 0.5, 0, 0.5]], "relaxed_in": "r²SCAN", "starting_structure": "a calculated one from the Alexandria database"}, "values": {"plasma_frequency_eV": 3.9, "rms_fermi_velocity_1e5_m_per_s": 4.0, "resistivity_times_mean_free_path_1e-16_ohm_m2": 14.6, "lowest_plasma_frequency_eV": 3.23, "highest_plasma_frequency_eV": 4.65, "resistivity_times_mean_free_path_along_best_axis_1e-16_ohm_m2": 10.7, "resistivity_times_mean_free_path_along_worst_axis_1e-16_ohm_m2": 19.6}, "ground_state": {"method": "r²SCAN", "program": "dft", "energy_above_hull_meV_per_atom": 71, "magnetic_order": "none"}, "notes_on_the_results": {"notes": ["The plasma frequency is 4.65 eV along c, 3.70 along a and 3.23 along b, with a root mean square of 3.90. On their own k-mesh, these sums have 0.67 states per eV and atom at the Fermi level.", "The resistivity times λ is 10.7 × 10⁻¹⁶ Ω m² along c, 16.3 along a and 19.6 along b, with a harmonic mean of 14.6."]}, "run_times": {"this_property": ["r²SCAN single point with band energies (6 atoms, 384 k-points, bands at 120 k-points): 14 s on 4 vCPUs (AMD EPYC).", "r²SCAN single point with band energies, 6 runs (6 atoms, 384 k-points): from 6 s (bands at 312 k-points) to 19 s (bands at 2,106 k-points) on 16 vCPUs (AMD EPYC), summing to 61 s.", "BoltzTraP2, band interpolation and Boltzmann transport, 4 runs (6 atoms, 5 bands): from 4 s (120 irreducible k-points) to 41 s (2,106 irreducible k-points) on 4 vCPUs (AMD EPYC), summing to 57 s.", "Together these used 21 vCPU-minutes."]}}